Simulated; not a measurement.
{"formula": "SrIn2P2", "space_group": "P2_1/m", "property": "spin–orbit splittings at the band edges", "method": {"name": "r²SCAN with spin–orbit coupling", "program": "dft", "known_error": "In our tests on 11 semiconductors with no atom heavier than tellurium, r²SCAN's split-off energies were typically 5% under the measured ones (in Carrier and Wei, arXiv:cond-mat/0403409), while its gaps are usually too narrow, and its spin splittings have had only one test against measurement (Sakano et al., arXiv:1205.3005)."}, "notes": ["The bands, and so the gap, were made self-consistent with spin–orbit coupling, with no atom moved.", "The crystal has an inversion, which with time reversal keeps every level twofold, so no band's spins are split.", "Coordinates of k are in the reciprocal axes of the conventional cell."], "caution": "The crystal's structure or ground state is in some doubt; see the notes after the results.", "values": {"r²SCAN_gap_without_the_coupling_eV": 0.76, "r²SCAN_gap_with_the_coupling_eV": 0.76, "valence_top_at": "near k = (0.42, 0, 0.46)", "conduction_bottom_at": "zone-boundary point k = (0.5, 0, −0.5)", "valence_spin_splitting_meV": 0, "valence_spin_splitting_coefficient_α_eV_Å": 0, "conduction_spin_splitting_meV": 0, "conduction_spin_splitting_coefficient_α_eV_Å": 0}, "structure": {"cell": {"a": 9.78, "b": 4.121, "c": 12.813, "beta": 94.15}, "sites": [["Sr", "2e", 0.0588, 0.25, 0.344], ["Sr", "2e", 0.6481, 0.25, 0.9055], ["In", "2e", 0.0388, 0.25, 0.9034], ["In", "2e", 0.2645, 0.25, 0.7847], ["In", "2e", 0.4561, 0.25, 0.3349], ["In", "2e", 0.6928, 0.25, 0.4662], ["P", "2e", 0.1268, 0.25, 0.1038], ["P", "2e", 0.1622, 0.25, 0.5896], ["P", "2e", 0.5816, 0.25, 0.1557], ["P", "2e", 0.708, 0.25, 0.6687]], "relaxed_in": "r²SCAN+rVV10", "starting_structure": "a guess, made by putting other elements into another crystal's structure, and relaxing or resizing it with learned potentials"}, "ground_state": {"method": "r²SCAN+rVV10", "program": "dft", "energy_above_hull_meV_per_atom": 52, "magnetic_order": "none"}, "notes_on_the_results": {"notes": ["Without the coupling, neither edge is a threefold level that lies clear of the other bands, so no split-off energy is given.", "The remaining notes are on the crystal's structure and ground state.", "The crystal lies 52 meV per atom above another structure of this formula, a measured one (COD 2017324) in space group P6_3/mmc.", "At its size, the gap in r²SCAN+rVV10 is typically 20 to 40% too narrow, by our tests, and can be under half the real one."]}, "run_times": {"this_property": ["r²SCAN single point (20 atoms, 20 k-points): 9 s on 4 vCPUs (Intel Xeon).", "r²SCAN single point (20 atoms, 84 k-points): 21 s on 16 vCPUs (Intel Xeon).", "r²SCAN single point with band energies, 3 runs (20 atoms, 48 k-points): from 9 s (bands at 10 k-points) to 27 s (bands at 99 k-points) on 16 vCPUs (Intel Xeon), summing to 49 s.", "r²SCAN+SOC single point with band energies (20 atoms, 30 k-points, with a search for the band edges over many further k-points): 56 s on 16 vCPUs (Intel Xeon).", "Together these used 34 vCPU-minutes."]}}